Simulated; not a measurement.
{"formula": "Pd5Sn", "space_group": "C2/m", "property": "optical response and colour of a metal", "method": {"name": "r²SCAN", "program": "dft", "known_error": "In our tests on 21 metals, its reflectance near 633 nm missed the measured one by 4 percentage points in the median, but by 19 to 28 in copper, TiN and AuAl₂, and in an earlier test by 38 in VN."}, "notes": ["The spectrum is that of independent particles, without local fields or spin–orbit coupling. The free electrons' damping isn't calculated, but taken as 0.1 eV. The transitions between bands are smeared by 0.1 eV, and their lifetimes, which would smooth peaks and dips, are left out.", "A reflectance is a flat surface's at normal incidence, and the colour is that of its mirror reflection in daylight. They and ε are means over polarisations. The film is free-standing and has that mean ε, and the sunlight is AM1.5G. The sphere is far smaller than the wavelength, and a value for a range is a mean over photon energy.", "The lowest plasmon is taken as the first energy at which ε₁ rises through zero with an ε₂ under 2, or under 5 if that zero is sharp."], "values": {"unscreened_plasma_energy_of_free_electrons_eV": 4.87, "least_unscreened_plasma_energy_over_polarisations_eV": 4.69, "polarisation_of_plasmon_and_onset": "none, as they are those of the mean ε", "lowest_plasmon_eV": null, "interband_onset_eV": null, "reflectance_percent": {"450 nm": 57, "550 nm": 62, "633 nm": 64, "650 nm": 64}, "permittivity_at_633_nm": {"ε1": -8.9, "ε2": 19}, "interband_ε2": {"0.5 eV": 77, "0.75 eV": 60, "1 eV": 43, "1.25 eV": 34, "1.5 eV": 26, "2 eV": 18, "3 eV": 10, "5 eV": 5.9}, "plasmonic_quality_−ε1/ε2_at_633_nm": 0.48, "colour_CIELAB": {"L*": 83, "a*": 0, "b*": 4, "C*": 5}, "sunlight_absorbed_by_an_opaque_piece_percent": 33, "daylight_through_a_10_nm_film_percent": 25, "width_of_hyperbolic_range_eV": 0.0, "absorption_of_a_small_sphere_in_water_um2_per_um3": {"400 to 700 nm": 19, "700 to 1350 nm": 4.2}, "mean_interband_ε2_from_800_to_2500_nm": 46}, "structure": {"cell": {"a": 8.672, "b": 4.039, "c": 5.582, "beta": 106.62}, "sites": [["Pd", "2a", 0, 0, 0], ["Pd", "4i", 0.3327, 0, 0.1653], ["Pd", "4i", 0.3343, 0, 0.668], ["Sn", "2c", 0, 0, 0.5]], "relaxed_in": "r²SCAN", "starting_structure": "a calculated one from the Alexandria database"}, "ground_state": {"method": "r²SCAN", "program": "dft", "energy_above_hull_meV_per_atom": 0, "magnetic_order": "none"}, "notes_on_the_results": {"notes": ["The free electrons' plasma energy is 4.87 eV (5.2 nearly perpendicular to the ab plane, 4.7 along b and 4.7 at 8° from a). The mean ε₁ first rises through zero at 7.21 eV, but with an ε₂ of 3.5 that is too damped to count as a plasmon. With such a loss a zero counts only if its width is under a fifth of its energy, and this one's width is more than that energy. The mean ε has no plasmon up to 24 eV.", "The mean ε₂ of the transitions between bands is already over 1 at 0.3 eV, the lowest energy that is looked at, so no onset is given.", "At 633 nm, depending on the polarisation, the reflectance runs from 60 to 67%, a contrast of 7 points.", "The absorption of a small sphere of it in water has no strong, clear peak between 0.5 and 5 eV, but rises to 72 μm² per μm³ by 5 eV. The sphere's plasmon needs ε₁ near −3.5 and a small ε₂.", "From 6.88 eV to 7.48 eV, ε₁ is negative for one polarisation and positive for another, and that is the widest of several such stretches. But to count as hyperbolic it has to be larger in size than ε₂ in both, and no such range is 0.05 eV wide. Within that stretch it comes nearest at 7.19 eV, where ε is −0.09 + 3.6i along b and 0.09 + 3.5i nearly perpendicular to the bc plane."]}, "run_times": {"this_property": ["r²SCAN single point with independent-particle optics (6 atoms, 648 k-points, 324-point k-mesh for the optics, 108 bands, k·p interpolation between the k-points): 93 s on 4 vCPUs (AMD EPYC)."]}}